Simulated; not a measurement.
{"formula": "Rb2Bi2PaS6", "space_group": "C2/m", "property": "orbital make-up of the electronic states", "method": {"name": "r²SCAN+rVV10, with Löwdin's projections of the states", "program": "our DFT code", "known_error": "In our tests on 61 crystals, our DFT code and VASP agreed within 0.05 eV on a centre and 1 point on a share nine times in ten, but another choice of orbitals often changes a share by 10 to 60% of itself, and typically moves a centre by 0.1 eV, or by 0.3 for an early metal's d and 0.7 for a metal's p."}, "notes": ["Our DFT code projects the states on free atoms' orbitals, made orthogonal by Löwdin's method, and our own script averages over energy, so counts and shares are approximate.", "A shell's centre is the mean energy of the middle 80% of its filled states, over all its element's atoms, and its marks are the means around their 10% and 90% points. Its count includes its share of the bonds, so a formally empty shell has one too.", "Energies are from the valence-band top, and states are counted down to −12 eV, or −17 for Rb 4p, Bi 6s, Bi 6p, Pa 6d and S 3p. A shell may have gaps between its marks, so its centre is a mean and needn't be a level. Weight in a distant band can pull a mark far out, and the centre too.", "In reality the 5f states of Pa are much changed by spin–orbit coupling and by correlation, which are left out, so their figures are only a rough guide.", "The shares of the highest filled and the lowest empty state are means over any states that are degenerate with them. Those within 0.3 eV can differ, since a flatter band nearby can outweigh that state.", "The rest of the states lies in shells that aren't named, such as most elements' outer s, or in no orbital, as between the atoms. Most metals' empty p shells aren't projected on, so their neighbours' counts and shares take in part of that weight.", "The d shell of Pa is wide enough to take in part of the neighbours' states, so its weight in the filled states can be too high.", "These states are calculated without spin–orbit coupling, which would split Bi 6p and Rb 4p, and could mix or swap the make-up of the band edges.", "The remaining notes are on the crystal's structure and ground state.", "Few compounds of Pa have been made, so a missing competing phase is likelier than usual.", "A partly filled 5f shell has several states in r²SCAN, and a calculation can end in one that is up to 0.1 eV per atom above the lowest, with another gap and another ranking of the magnetic orders.", "r²SCAN puts the filled 5f levels of protactinium too high and the empty ones too low, so the real gap may be much wider than r²SCAN's.", "The ground state's two gaps alone don't show whether spin–orbit coupling has inverted the bands.", "With spin–orbit coupling a gap in r²SCAN+rVV10 is usually too narrow, unless the bands are inverted, so it needn't be nearer the real one than the gap without.", "r²SCAN+rVV10 can choose the wrong magnetic order, or give one to a crystal that really has none."], "caution": "The crystal's structure or ground state is in some doubt; see the notes after the results.", "values": {"filled_shells": {"Rb 4p": {"electrons_per_atom": 6.0, "centre_eV": -12.14, "lower_mark_eV": -12.5, "upper_mark_eV": -12.0}, "Bi 6s": {"electrons_per_atom": 2.0, "centre_eV": -11.26, "lower_mark_eV": -14.7, "upper_mark_eV": -3.8}, "Bi 6p": {"electrons_per_atom": 2.1, "centre_eV": null, "lower_mark_eV": null, "upper_mark_eV": -4.0}, "Pa 6d": {"electrons_per_atom": 2.4, "centre_eV": null, "lower_mark_eV": null, "upper_mark_eV": -2.6}, "Pa 5f": {"electrons_per_atom": 1.8, "centre_eV": -1.23, "lower_mark_eV": -3.5, "upper_mark_eV": 0.0}, "S 3p": {"electrons_per_atom": 4.7, "centre_eV": -3.53, "lower_mark_eV": -5.3, "upper_mark_eV": -2.5}}, "shares_within_0.3_eV_of_the_valence_band_top_percent": {"Pa 5f": 97, "S 3p": 1, "Bi 6p": 1, "the rest": 1}, "shares_within_0.3_eV_of_the_conduction_band_bottom_percent": {"Bi 6p": 39, "Pa 5f": 35, "S 3p": 15, "Pa 6d": 2, "the rest": 10}, "shares_of_the_highest_filled_state_percent": {"Pa 5f": 99, "S 3p": 1}, "shares_of_the_lowest_empty_state_percent": {"Bi 6p": 55, "S 3p": 23, "Pa 5f": 8, "the rest": 14}, "other_spins_edge_below_the_valence_band_top_eV": 1.81, "other_spins_edge_above_the_conduction_band_bottom_eV": 0.03, "top_and_bottom_have_opposite_spins": true}, "structure": {"cell": {"a": 7.082, "b": 12.25, "c": 8.138, "beta": 107.43}, "sites": [["Rb", "4g", 0, 0.1704, 0], ["Bi", "4h", 0, 0.3328, 0.5], ["Pa", "2c", 0, 0, 0.5], ["S", "4i", 0.2548, 0, 0.3045], ["S", "8j", 0.2288, 0.1633, 0.6951]], "relaxed_in": "r²SCAN+rVV10", "starting_structure": "a calculated one from the Alexandria database"}, "ground_state": {"method": "r²SCAN+rVV10", "program": "our DFT code", "energy_above_hull_meV_per_atom": 28, "magnetic_order": "ferromagnetic", "kind_of_order_is_decided_in_this_method": false}, "notes_on_the_results": {"notes": ["Part of Bi 6p lies far down, among the s bands, which pull its lower mark down to −13.1 eV, and can pull its centre too, which comes out at −5.72 eV, so neither is given as a value.", "Part of Pa 6d lies far down, among the s bands, which pull its lower mark down to −13.8 eV, and can pull its centre too, which comes out at −5.87 eV, so neither is given as a value.", "The highest energy at which Rb 4p holds most of the states is −11.88 eV, with no empty range between that and the next filled states.", "The remaining notes are on the crystal's structure and ground state.", "The ground state's moments on protactinium are the spins alone, without the orbital moments that spin–orbit coupling brings. The real moments on protactinium, and their order, may be quite different, or they may vanish.", "The magnetic order is undecided, since the lowest states are too close to rank with confidence. The spins lie 7.1 Å or more apart and hardly couple, so they would be paramagnetic at all but the lowest temperatures."]}, "run_times": {"this_property": ["Our DFT code, r²SCAN+rVV10 single point with density of states (11 atoms, 100 k-points, 700-point k-mesh for the density of states, spin-polarised): 80 s on 16 vCPUs (Intel Xeon)."]}}